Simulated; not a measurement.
{"formula": "WMoTe2Se2", "space_group": "P-6m2", "property": "point defect", "of": {"defect": "V on W's site"}, "method": {"name": "HSE06 supercell at one k-point, with the atoms held where r²SCAN+rVV10 left them after a search in PBEsol, and corrected for its size", "program": "VASP 6.6.1, with our DFT code for the band gap and the permittivities, and pydefect 0.10.1 for the correction", "known_error": "Twelve levels of V to Ni in five semiconductors, none an oxide or halide, lay 0.2 eV too near the valence band on average and up to 0.75."}, "notes": ["Charges from +1 to −1 were calculated, in a supercell of 54 atoms whose images lie 10.2 Å apart. There, at one mean-value k-point, away from Γ, VASP relaxed 13 defect structures with PBEsol, and then, with r²SCAN+rVV10, the best at each charge that the defect held. A relaxation stops, often at its first step in the second functional, once it is predicted to gain under 4 meV more in the first or 8 meV in the second, and that gain is counted. One that runs out of steps may have up to 50 meV left. The size correction (after Kumagai and Oba) uses a static permittivity of 7.5 to 18.2 by axis.", "Where V has a partly filled d or f shell, its levels are less sure, since its structures and spins come from semilocal functionals, and a hybrid too can misplace such a shell.", "Only the nearest neighbours are listed, so longer bonds may be left out.", "The remaining notes are on the crystal's structure and ground state.", "Without spin–orbit coupling, a narrow gap in r²SCAN+rVV10 of a compound of Sb, Te, Hg or Tl can be too wide as well as too narrow.", "With spin–orbit coupling a gap in r²SCAN+rVV10 is usually too narrow, so it needn't be nearer the real one than the gap without."], "caution": "Some of these results are doubtful; see the notes after them.", "structure": {"cell": {"a": 3.412, "c": 13.708}, "sites": [["W", "1a", 0, 0, 0], ["Mo", "1d", "1/3", "2/3", 0.5], ["Te", "2g", 0, 0, 0.3655], ["Se", "2h", "1/3", "2/3", 0.1187]], "relaxed_in": "r²SCAN+rVV10", "starting_structure": "a calculated one from the Alexandria database"}, "values": {"host_band_gap_eV": 1.06, "stable_charges": [0, -1], "transition_levels": [{"charges": "0/-1", "above_valence_band_eV": null, "below_conduction_band_eV": null}]}, "ground_state": {"method": "r²SCAN+rVV10", "program": "our DFT code", "energy_above_hull_meV_per_atom": 35, "magnetic_order": "none"}, "notes_on_the_results": {"notes": ["VASP then ran HSE06 on two of the defect's structures and on the perfect cell, with the atoms held. Those are the states that were stable in r²SCAN or might become so, with any other spin that lay lowest in PBEsol but that neither of the two could hold, and the hybrid hasn't tested any other charge. The valence-band top is the perfect cell's highest level, moved by r²SCAN's step from its k-point to the true top, and the gap of 1.1 eV is HSE06's by our DFT code. These values leave out spin–orbit coupling, which narrows the ground state's gap by 0.13 eV.", "A carrier is widely spread in the hybrid. In so small a cell its exchange with itself and the size correction then make its level too deep, so that isn't settled. In our tests such acceptors came out 0.15 to 0.35 eV deeper than measured.", "As the Fermi level rises through the gap, the defect's charge goes from 0 to −1. (0/−1) isn't settled, and came out 0.36 eV above the valence-band top and 0.69 eV below the conduction-band bottom. No positive state was found to be stable in the gap.", "Counting from the valence-band top, the study from r²SCAN+rVV10's energies, in the same gap, has (0/−1) shallow, about 0.074 eV from the valence-band top by a hydrogen-like model.", "At a charge of 0, with one unpaired electron and 64% of the atoms' spin on one V, it has 6 Se at 2.51 Å, where W had 6 Se at 2.56 Å. At a charge of −1, it has 6 Se at 2.51 Å, where W had 6 Se at 2.56 Å.", "At a charge of 0 a carrier has a wide orbital, which in so small a cell gains up to 0.11 eV too much by exchange with itself, so it may be bound that much less."]}, "run_times": {"this_property": ["Our DFT code, r²SCAN single point, 2 runs (6 atoms): 8 s (98 k-points) and 11 s (363 k-points) on 4 vCPUs (AMD EPYC).", "Our DFT code, r²SCAN single point with band energies, 2 runs (6 atoms, 243 k-points): 10 s (bands at 18 k-points) and 21 s (bands at 98 k-points) on 4 vCPUs (AMD EPYC).", "Our DFT code, HSE06 single point with band energies (6 atoms, 128 k-points, bands at 3 k-points): 1.7 min on 16 vCPUs (Intel Xeon).", "Our DFT code, HSE06 single point (6 atoms, 128 k-points): 29 s on 16 vCPUs (AMD EPYC).", "Our DFT code, r²SCAN single point with band energies (6 atoms, 243 k-points, bands at 4 k-points): 10 s on 4 vCPUs (Intel Xeon).", "Our DFT code, r²SCAN DFPT Γ-point phonons, permittivity and Born charges with their ground state (6 atoms, 363 k-points, further k-points of its own for the field's response): 38 s on 16 vCPUs (AMD EPYC).", "pydefect, finite-size charge corrections, 12 runs: 2 to 3 s each on 4 vCPUs (AMD EPYC), summing to 31 s.", "Its runs, timed or not, include those on the perfect crystal, and the semilocal search for the defect's structures."]}}